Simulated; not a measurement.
{"formula": "K6HgSe4", "space_group": "P6_3mc", "property": "orbital make-up of the electronic states", "method": {"name": "r²SCAN+rVV10, with Löwdin's projections of the states", "program": "our DFT code", "known_error": "In our tests on 61 crystals, our DFT code and VASP agreed within 0.05 eV on a centre and 1 point on a share nine times in ten, but another choice of orbitals often changes a share by 10 to 60% of itself, and typically moves a centre by 0.1 eV, or by 0.3 for an early metal's d and 0.7 for a metal's p."}, "notes": ["Our DFT code projects the states on free atoms' orbitals, made orthogonal by Löwdin's method, and our own script averages over energy, so counts and shares are approximate.", "A shell's centre is the mean energy of the middle 80% of its filled states, over all its element's atoms, and its marks are the means around their 10% and 90% points. Its count includes its share of the bonds, so a formally empty shell has one too.", "Energies are from the valence-band top, and states are counted down to −17 eV. A shell may have gaps between its marks, so its centre is a mean and needn't be a level. Weight in a distant band can pull a mark far out, and the centre too.", "The shares of the highest filled and the lowest empty state are means over any states that are degenerate with them. Those within 0.3 eV can differ, since a flatter band nearby can outweigh that state.", "These states are calculated without spin–orbit coupling, which would split Hg 5d and Se 4p.", "The remaining notes are on the crystal's structure and ground state.", "The gap in r²SCAN+rVV10 is typically 20 to 30% too narrow, by our tests."], "caution": "Some of these results are doubtful; see the notes after them.", "structure": {"cell": {"a": 10.352, "c": 7.795}, "sites": [["K", "6c", 0.1495, 0.8505, 0], ["K", "6c", 0.4754, 0.5246, 0.3227], ["Hg", "2b", "1/3", "2/3", 0.6974], ["Se", "2b", "1/3", "2/3", 0.0481], ["Se", "6c", 0.1893, 0.8107, 0.5937]], "relaxed_in": "r²SCAN+rVV10", "starting_structure": "a calculated one from the Materials Project"}, "values": {"filled_shells": {"K 3p": {"electrons_per_atom": 6.0, "centre_eV": -13.5, "lower_mark_eV": -13.7, "upper_mark_eV": -13.4}, "Hg 5d": {"electrons_per_atom": 10.0, "centre_eV": -5.9, "lower_mark_eV": -6.0, "upper_mark_eV": -5.4}, "Se 4p": {"electrons_per_atom": 5.3, "centre_eV": -0.83, "lower_mark_eV": -2.3, "upper_mark_eV": -0.3}}, "shares_within_0.3_eV_of_the_valence_band_top_percent": {"Se 4p": 92, "Hg 5d": 4, "the rest": 4}, "shares_within_0.3_eV_of_the_conduction_band_bottom_percent": {"Se 4p": 17, "the rest": 83}, "shares_of_the_highest_filled_state_percent": {"Se 4p": 94, "Hg 5d": 4, "the rest": 2}, "shares_of_the_lowest_empty_state_percent": {"Se 4p": 12, "the rest": 88}}, "ground_state": {"method": "r²SCAN+rVV10", "program": "our DFT code", "energy_above_hull_meV_per_atom": 0, "magnetic_order": "none"}, "notes_on_the_results": {"notes": ["The highest energy at which K 3p holds most of the states is −13.28 eV, and the next band begins 1.80 eV above that.", "The rest of the states lies in shells that aren't named, such as most elements' outer s, or in no orbital, as between the atoms. At the conduction-band bottom it is so large that the named shells are a poor description. Most metals' empty p shells aren't projected on, so their neighbours' counts and shares take in part of that weight."]}, "run_times": {"this_property": ["Our DFT code, r²SCAN+rVV10 single point with density of states (22 atoms, 36 k-points, 7×7×7 k-mesh for the density of states): 82 s on 16 vCPUs (AMD EPYC)."]}}